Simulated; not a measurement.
{"formula": "ScAlO3", "space_group": "Pnma", "property": "point defect", "of": {"defect": "O vacancy", "site": ["O", "8d", 0.1947, 0.5617, 0.6915]}, "method": {"name": "r²SCAN supercell at one k-point, searched from several starting structures in PBEsol, corrected for its size, and set against HSE06's band edges", "program": "VASP 6.6.1, with our DFT code for the band edges and the permittivity, and pydefect 0.10.1 for the correction", "known_error": "Seven anion vacancies' levels were 0.6 eV from measured ones on average; formation energies were 0.5 eV off for Schottky and Frenkel pairs, nearly all in halides, and a like calculation of neutral oxygen vacancies was 0.8 eV off."}, "notes": ["Charges from +2 to −2 were calculated, in a supercell of 80 atoms whose images lie 9.9 Å apart. There, at one mean-value k-point, away from Γ, VASP relaxed eleven defect structures with PBEsol, and then, with r²SCAN, the best at each charge that the defect held. A relaxation stops, often at its first step in the second functional, once it is predicted to gain under 4 meV more in the first or 8 meV in the second, and that gain is counted. One that runs out of steps may have up to 50 meV left. The size correction (after Kumagai and Oba) uses a static permittivity of 16 to 20 by axis. Of two sites it is on the one that is lowest at a charge of +2, by 0.06 eV in PBEsol. Its other charges were started only there, and on another site its levels may differ.", "The remaining notes are on the crystal's structure and ground state.", "The gap in r²SCAN is typically 20 to 30% too narrow, by our tests."], "caution": "Some of these results are doubtful; see the notes after them.", "values": {"host_band_gap_eV": 6.57, "stable_charges": [2, 1, 0, -1], "transition_levels": [{"charges": "+2/+1", "above_valence_band_eV": 3.32, "below_conduction_band_eV": 3.25}, {"charges": "+1/0", "above_valence_band_eV": 3.92, "below_conduction_band_eV": 2.66}, {"charges": "0/-1", "above_valence_band_eV": 5.87, "below_conduction_band_eV": 0.7}], "formation_energy_with_fermi_level_at_valence_band_top_eV": {"+2": -5.77, "+1": -2.45, "0": 1.46, "-1": 7.33}, "formation_energy_with_fermi_level_in_mid_gap_eV": 0.8, "growth_for_these_energies": {"favours_the_defect": "most", "chemical_potentials_from_elements_at_0_K_eV": {"O": -5.42}, "in_equilibrium_with": ["the phases into which the crystal would decompose, in its place", "solid Sc₃AlO₆ from Alexandria", "solid ScAl₃ from the Materials Project"]}, "opposite_growth": {"chemical_potentials_from_elements_at_0_K_eV": {"O": -1.1}, "in_equilibrium_with": ["the phases into which the crystal would decompose, in its place", "O₂ gas at 1000 K and 1 bar"], "adds_to_formation_energy_eV": 4.32}, "unpaired_electrons": {"+2": 0, "+1": 1, "0": 0, "-1": 1}, "capture_of_a_carrier": {"charge_before": 1, "captures": "hole", "zero_phonon_line_eV": 3.32, "relaxation_energy_eV": 1.17, "mean_phonon_energy_meV": 66, "huang_rhys_factor": 17.8, "classical_barrier_to_nonradiative_capture_eV": 0.99, "emission_peak_if_radiative_eV": 2.15, "emission_width_at_300_K_eV": 0.71}}, "structure": {"cell": {"a": 5.223, "b": 7.211, "c": 4.929}, "sites": [["Sc", "4c", 0.0695, 0.25, 0.4784], ["Al", "4a", 0, 0, 0], ["O", "4c", 0.4555, 0.25, 0.6208], ["O", "8d", 0.1947, 0.5617, 0.6915]], "relaxed_in": "r²SCAN", "starting_structure": "a measured one from the Crystallography Open Database"}, "ground_state": {"method": "r²SCAN", "program": "our DFT code", "energy_above_hull_meV_per_atom": 15, "magnetic_order": "none"}, "notes_on_the_results": {"notes": ["Aligned by the mean electrostatic potential, HSE06's valence-band top lies 0.77 eV below r²SCAN's, and its conduction-band bottom 0.59 eV above r²SCAN's, whose gap is 5.22 eV with the supercell's settings. Unless it is said below, a deep level stays put while those edges move, so its depth changes by that edge's shift.", "At a charge of +2, its 2 nearest Al (at first 1.89 Å away) move about 0.25 Å outwards, and its nearest Sc (at first 2.11 Å away) moves about 0.2 Å outwards. At a charge of +1, with one unpaired electron and 45% of the atoms' spin on two Sc, its 2 nearest Al (at first 1.89 Å away) move about 0.15 Å outwards, and its nearest Sc (at first 2.11 Å away) moves about 0.05 Å outwards. At a charge of 0, its 2 nearest Al (at first 1.89 Å away) move by under 0.05 Å on average, and its nearest Sc (at first 2.11 Å away) moves about 0.05 Å inwards. At a charge of −1, with one unpaired electron and 82% of the atoms' spin on three Sc, its 2 nearest Al (at first 1.89 Å away) move by under 0.05 Å on average, and its nearest Sc (at first 2.11 Å away) moves about 0.2 Å inwards.", "These energies put the crystal 15 meV per atom above its competing phases of other formulas, which is within the functional's error, so it is taken as level with them, which narrows the chemical potentials' range or fixes them.", "At a charge of +1 the defect can capture a hole from the valence-band top, which frees 3.32 eV. The atoms then move, by 2.0 amu^½ Å in mass-weighted distance, and give 1.17 eV to phonons, so the emission peaks at 2.15 eV. Of that relaxation, 0.39 eV is the correction for the cell's size, mostly for the ions' polarisation beyond it. The motion and its forces are only those within the cell. By the forces that set off that motion, the phonons' mean energy is 66 meV, and so the Huang–Rhys factor is 18. That makes the band 0.65 eV wide at half its height in the cold, and 0.71 eV at 300 K. The two states' parabolas cross 0.99 eV up, which is the classical barrier to capture without light. Any error in HSE06's gap passes into these energies. Stiff modes rule the phonons' mean energy, so the Huang–Rhys factor is a lower bound. The hole is taken from its band's edge, though by this method it first traps itself in this crystal, by 0.43 eV, which would lower the zero-phonon line by as much. In our tests in GaN, this method's emission peaks were 0.15 to 0.9 eV too low.", "With the Fermi level at the valence-band top, the formation energy is 14.94 eV at a charge of −2. By these runs that charge is never stable, and in a larger cell the defect may not keep it.", "O₂ is taken as no richer than at 1000 K and 1 bar, and all else is at 0 K. With the Fermi level less than 2.89 eV above the valence-band top its energy is below zero, so it would form until it had pushed the Fermi level back.", "By this method, the last electron at a charge of −1 is bound hardly more deeply, if at all, than one that traps itself in the perfect crystal, which gains 0.58 eV with its self-interaction avoided. So it may belong or pass to the host, and that charge may not be stable. HSE06 often makes so wide a gap too narrow, by a few tenths of an eV or, in the widest, by over 2 eV, so levels may lie further from one edge or both than is given, and one just inside the true gap may be missed. The edges' error also passes into the formation energies of charged states, and of those with a shallow or localised carrier."]}, "run_times": {"this_property": ["Our DFT code, r²SCAN single point (20 atoms, 72 k-points): 7 s on 4 vCPUs (AMD EPYC).", "Our DFT code, HSE06 single point with band energies (20 atoms, 36 k-points, bands at 4 k-points): 47 s on 16 vCPUs (AMD EPYC).", "Our DFT code, r²SCAN single point with band energies (20 atoms, 96 k-points, bands at 4 k-points): 13 s on 4 vCPUs (AMD EPYC).", "Our DFT code, r²SCAN DFPT Γ-point phonons, permittivity and Born charges with their ground state (20 atoms, 72 k-points, further k-points of its own for the field's response): 28 s on 16 vCPUs (AMD EPYC).", "pydefect, finite-size charge corrections, 15 runs: 2 to 3 s each on 4 vCPUs (AMD EPYC), summing to 31 s.", "Its runs, timed or not, include those on the perfect crystal, and any on an element, but not those behind its hull of competing phases."]}}